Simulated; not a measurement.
{"formula": "Y2Rh5AlB2", "space_group": "P4/mbm", "property": "optical response and colour of a metal", "method": {"name": "r²SCAN", "program": "dft", "known_error": "In our tests on 21 metals, its reflectance near 633 nm missed the measured one by 4 percentage points in the median, but by 19 to 28 in copper, TiN and AuAl₂, and in an earlier test by 38 in VN."}, "notes": ["The spectrum is that of independent particles, without local fields or spin–orbit coupling. The free electrons' damping isn't calculated, but taken as 0.1 eV. The transitions between bands are smeared by 0.1 eV, and their lifetimes, which would smooth peaks and dips, are left out.", "A reflectance is a flat surface's at normal incidence, and the colour is that of its mirror reflection in daylight. They and ε are means over polarisations. The film is free-standing and has that mean ε, and the sunlight is AM1.5G. The sphere is far smaller than the wavelength, and a value for a range is a mean over photon energy.", "The lowest plasmon is taken as the first energy at which ε₁ rises through zero with an ε₂ under 2, or under 5 if that zero is sharp. The strongest peak of energy loss can lie far higher. Over 8 eV ε₁ often grazes zero, so the plasmon can be many eV wide, and another zero could have counted. Its energy hasn't been tested against measurement."], "values": {"unscreened_plasma_energy_of_free_electrons_eV": 3.03, "least_unscreened_plasma_energy_over_polarisations_eV": 2.46, "polarisation_of_plasmon_and_onset": "along c", "lowest_plasmon_eV": 13.3, "interband_onset_eV": null, "reflectance_percent": {"450 nm": 45, "550 nm": 48, "633 nm": 48, "650 nm": 48}, "permittivity_at_633_nm": {"ε1": 5.4, "ε2": 18}, "interband_ε2": {"0.5 eV": 66, "0.75 eV": 33, "1 eV": 23, "1.25 eV": 19, "1.5 eV": 18, "2 eV": 18, "3 eV": 12, "5 eV": 10}, "colour_CIELAB": {"L*": 75, "a*": -2, "b*": 3, "C*": 4}, "sunlight_absorbed_by_an_opaque_piece_percent": 48, "daylight_through_a_10_nm_film_percent": 26, "width_of_hyperbolic_range_eV": 0.0, "absorption_of_a_small_sphere_in_water_um2_per_um3": {"400 to 700 nm": 14, "700 to 1350 nm": 6.4}, "mean_interband_ε2_from_800_to_2500_nm": 28}, "structure": {"cell": {"a": 9.491, "c": 3.135}, "sites": [["Y", "4g", 0.1761, 0.6761, 0], ["Rh", "2c", 0, 0.5, 0.5], ["Rh", "8j", 0.0693, 0.2195, 0.5], ["Al", "2a", 0, 0, 0], ["B", "4g", 0.3782, 0.8782, 0]], "relaxed_in": "r²SCAN", "starting_structure": "a calculated one from the Alexandria database"}, "ground_state": {"method": "r²SCAN", "program": "dft", "energy_above_hull_meV_per_atom": 0, "magnetic_order": "none"}, "notes_on_the_results": {"notes": ["The free electrons' plasma energy is 3.03 eV (2.5 across c and 3.9 along c). The plasmon is given for light polarised along c, where the crystal conducts best. That polarisation's ε₁ first rises through zero at 1.38 eV, but with an ε₂ of 12 that is too damped to count as a plasmon. The lowest zero that is sharp, or has little loss, is the plasmon at 13.30 eV.", "For light polarised along c, the ε₂ of the transitions between bands is already over 1 at 0.3 eV, the lowest energy that is looked at, so no onset is given. A clear window, in which it stays under 1 just above the plasmon, is looked for only where the plasmon lies under 5 eV.", "At 633 nm, depending on the polarisation, it reflects 51% across c and 42% along c, a contrast of 8 points by the unrounded values.", "The absorption of a small sphere of it in water has no strong, clear peak between 0.5 and 5 eV, but rises to 39 μm² per μm³ by 5 eV. The sphere's plasmon needs ε₁ near −3.5 and a small ε₂.", "From 0.60 eV to 1.37 eV, ε₁ is negative for one polarisation and positive for another, and that is the widest of several such stretches. But to count as hyperbolic it has to be larger in size than ε₂ in both, and no such range is 0.05 eV wide. Within that stretch it comes nearest at 1.26 eV, where ε is 7.3 + 24i across c and −3.8 + 12i along c."]}, "run_times": {"this_property": ["r²SCAN single point with independent-particle optics (20 atoms, 224 k-points, 112-point k-mesh for the optics, 277 bands, k·p interpolation between the k-points): 3.3 min on 4 vCPUs (AMD EPYC)."]}}